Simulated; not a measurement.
{"formula": "MgNb2O6", "space_group": "P2_1/c", "property": "relaxed structure and formation energy", "method": {"name": "r²SCAN", "program": "dft", "known_error": "On oxides and halides in our tests, it missed measured formation enthalpies by 0.07 eV per atom and volumes by 1% on average. Its competing phases and elements may have used any of our builds. Put on one zero, their energies agreed within 0.13 meV per atom in nine of ten, but about one magnetic run in fifty ended in another state."}, "notes": ["A learned potential took the relaxation's first steps, and DFT finished it. No distortion of lower symmetry was looked for, except any that an order of spins or orbitals brings, so the crystal may be unstable against one.", "The hull is built from a list of measured and predicted phases of these elements, in the same method. Most of those were relaxed by a learned potential and then loosely by DFT, which in a few left the potential's cell as it was.", "In our tests the cohesive energies of 22 transition metals missed by 0.4 eV per atom on average, and a compound carries its elements' errors in proportion.", "A label such as O1 counts that element's sites, in the structure's order.", "The formation energy is relative to hcp Mg, bcc Nb and O₂ molecules.", "In a wide-gap oxide of Ti, V, Nb, Ta, Mo or W, the gap in r²SCAN is typically 0 to 15% below the measured edge of absorption, by our tests."], "structure": {"cell": {"a": 5.229, "b": 4.779, "c": 9.949, "beta": 120.06}, "sites": [["Mg", "2a", 0, 0, 0], ["Nb", "4e", 0.3192, 0.0474, 0.8144], ["O", "4e", 0.0032, 0.2289, 0.1767], ["O", "4e", 0.3361, 0.1897, 0.9974], ["O", "4e", 0.3528, 0.7415, 0.6801]], "relaxed_in": "r²SCAN", "before_relaxation": {"source": "a calculated one from the Alexandria database", "space_group": "P2_1/c", "cell": {"a": 5.302, "b": 4.883, "c": 10.082, "beta": 119.91}, "sites": [["Mg", "2a", 0, 0, 0], ["Nb", "4e", 0.3197, 0.0495, 0.8139], ["O", "4e", 0.0057, 0.2274, 0.1773], ["O", "4e", 0.3342, 0.1869, 0.9972], ["O", "4e", 0.3533, 0.742, 0.6805]]}}, "values": {"formation_energy_eV_per_atom": -2.912, "energy_above_hull_meV_per_atom": 81, "cohesive_energy_eV_per_atom": 6.43, "band_gap_eV": 3.46, "gap_is_direct": true, "least_direct_gap_eV": 3.46, "density_g_per_cm3": 4.72, "volume_Å3_per_atom": 11.96, "magnetic_order": "none", "dimensions_of_bonding": 3, "is_polar": false, "nearest_neighbours_Å": {"Nb–O": 1.87, "Mg–O": 1.99}, "neighbours": {"Mg": "6 O (2 at 1.99, 2 at 2.06 and 2 at 2.15 Å) [MgO₆ octahedron, angles 82 to 98°]", "Nb": "6 O at 1.87 to 2.18 Å [NbO₆ octahedron, uneven bonds, angles 75 to 105°]", "O1": "2 Nb at 1.87 and 2.18 Å and 1 Mg at 2.06 Å", "O2": "2 Nb at 1.90 and 2.16 Å and 1 Mg at 1.99 Å", "O3": "2 Nb at 1.93 and 2.05 Å and 1 Mg at 2.15 Å"}, "shortest_distances_of_other_pairs_Å": {"Mg–Nb": 3.06, "Nb–Nb": 3.23}, "lowest_mixture_of_other_formulas": [{"formula": "Nb2O5", "space_group": "C2/c", "share_of_atoms": 0.583, "formation_energy_eV_per_atom": -2.889, "structure_is_from": "the Materials Project"}, {"formula": "Mg4Nb2O9", "space_group": "P-3c1", "share_of_atoms": 0.417, "formation_energy_eV_per_atom": -3.001, "structure_is_from": "the Materials Project"}], "energy_above_that_mixture_meV_per_atom": 24}, "measured": ["Measured on MgNb2O6 (columbite, Pbcn): density 5.04 g/cm³.", "Measured on MgNb2O6 (magnocolumbite, Pbcn): density 4.99 g/cm³.", "Measured on MgNb2O6 (Pbcn): formation enthalpy -2576 kJ/mol (powder, DSC heat of reaction of MgO with Nb2O5).", "Measured on MgNb2O6 (Pbcn): optical gap 4.2 eV (single crystal, 15 K, optical absorption edge).", "Measured on MgNb2O6 (Pbcn): volume 11.31 Å³/atom (diffraction)."], "notes_on_the_results": {"notes": ["Through its 6 O, Mg shares edges with 4 Nb, and corners with 4 Nb. Through its 6 O, Nb shares edges with 2 Mg and 1 Nb, and corners with 2 Mg and 4 Nb (Nb–O–Nb 134 to 137°).", "The crystal lies 81 meV per atom above another structure of this formula, a measured one (COD 9012222) in space group Pbcn. That structure has a formation energy of −2.993 eV per atom and 11.3 Å³ per atom, and is listed with 36 atoms in its primitive cell. On its own mesh of k-points, that structure's gap is 4.1 eV in r²SCAN.", "No moments survive from a start with parallel spins.", "The band gap is direct, at Γ."]}, "run_times": {"relaxation_and_ground_state": ["The learned potential PET-MAD, first guess at the structure, which DFT may not use (18 atoms): 10 s on 4 vCPUs (Intel Xeon).", "r²SCAN single point (18 atoms, 48 k-points, spin-polarised): 13 s on 4 vCPUs (AMD EPYC).", "r²SCAN single point (18 atoms, 168 k-points): 8 s on 16 vCPUs (AMD EPYC).", "r²SCAN relaxation (18 atoms, 48 k-points, 7 steps): 8 s on 16 vCPUs (AMD EPYC).", "r²SCAN single point with band energies (18 atoms, 48 k-points, bands at 112 k-points): 10 s on 16 vCPUs (AMD EPYC).", "r²SCAN single point with band energies (18 atoms, 48 k-points, bands at 6 k-points): 10 s on 4 vCPUs (AMD EPYC).", "Together these used 9.1 vCPU-minutes."]}}